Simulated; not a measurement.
{"material": "ZrNi₂Ga on 3C-SiC(001)", "family": "contacts to silicon carbide", "design": {"semiconductor": "3C-SiC", "face": "(001)", "contact": "ZrNi2Ga"}, "name": "ZrNi₂Ga on 3C-SiC(001)", "semiconductor": "3C-SiC", "semiconductor_face": "(001)", "contact": "ZrNi2Ga", "contact_structure": "relaxed from COD 1522464", "contact_space_group": "Fm-3m", "spin": "none, so any magnetic order is left out", "terminating_element": null, "segregated_element": null, "method": "Periodic cells of alternating semiconductor and contact, each with two interfaces and its own orientation of the contact, which takes the strain. The learned potential PET-MAD chose each cell's endings and arrangement. Our DFT code then relaxed all but the semiconductor's middle in r²SCAN (PAW, 480 eV). A barrier joins r²SCAN's Fermi level to the bulk's HSE06 band edges through the electrostatic potential in that middle, with spin–orbit coupling in the valence edge. It and the interface energy are means of the cell's two interfaces. The interface energy is against the bulk semiconductor and the strained contact, whose strain energy is the learned potential's, at the chemical potentials given, which are in the middle of any range that is left free, and against the pure element for any added atoms. That with no reservoir has each cell at the potentials that favour it least, of those that the two crystals allow. A relaxation has settled once its forces are under 0.12 eV/Å and the next step promises under 0.03 eV, or once they are under 0.35 eV/Å and two steps have gained under 0.03 eV.", "check_against_measurements": {"summary": "This method failed its comparison with measurements on such contacts. Against 8 published barriers of cleanly laid or reacted contacts on bare 6H-SiC, it was 0.39 eV off (root mean square), and 0.18 eV too high on average. Seven more, on oxygen-covered 3C-SiC, were 0.71 eV too low. Over all 15, the difference between two contacts was 0.51 eV off, which is worse than the 0.41 eV of predicting none, and had the right sign in only 12 of 23 pairs that differ by 0.2 eV or more. Most compounds, and interface energies, are unchecked. The calculated gaps are 0.11 to 0.14 eV under the measured ones in Hara's thesis (Kyoto University). So these values are this method's, and aren't known to be a real contact's.", "properties": {}}, "notes": ["with one cell, the barrier is that of the arrangement found, and another search could give a different one", "every interface is clean and at 0 K; the search lets the outer 3 to 4 Å of each crystal mix, which for a reactive metal can take up most or all of the contact, as that may be only 11 Å thick", "the search is short and can miss the lowest arrangement, and the barriers have no image lowering or band bending", "the k-mesh is shifted to leave out the zone's centre, so states at a band's very edge aren't sampled; a negative barrier means that the Fermi level lies in the band, and its size is rough", "VASP supplied the band edges' small steps from the k-mesh to the true extrema, and the spin–orbit shift"], "electron_barrier_eV": 0.74, "hole_barrier_eV": 1.49, "hse06_band_gap_eV": 2.22, "interface_energy_J_per_m2": 1.09, "interface_energy_with_no_reservoir_J_per_m2": 2.0, "values_are": "means over the cells", "cells_without_a_result": 0, "barrier_standard_error_eV": 0.27, "barrier_standard_error_is": "from the 0.27 eV by which such a contact's cells usually scatter", "chemical_potentials_against_the_elements_eV": {"Si": -0.36, "C": -0.36, "Zr": -0.72, "Ni": -0.36, "Ga": -0.72}, "cells": [{"contact_face": "(100)", "contact_strains_percent": [1.6, 1.6], "area_angstrom2": 37.9, "formula": "C36Ga8Ni20Si40Zr8", "electron_barrier_eV": 0.74, "hole_barrier_eV": 1.49, "interface_energy_J_per_m2": 1.09, "k_mesh": [4, 4, 1], "largest_force_eV_per_angstrom": 0.063, "relaxation_settled": true, "thickest_mixed_layer_angstrom": 0.0, "contact_atoms": 36, "contact_atoms_over_3.6_angstrom_from_the_semiconductors": 20, "structure_from_the_learned_potential": {"lattice_angstrom": [[6.157, 0.0, 0.0], [0.0, 6.157, 0.0], [3.059, -0.009, 34.563]], "species": ["Ni", "Ni", "Ni", "Ni", "Zr", "Zr", "Ga", "Ga", "Ni", "Ni", "Ni", "Ni", "Si", "Si", "Si", "Si", "C", "C", "C", "C", "Si", "Si", "Si", "Si", "C", "C", "C", "C", "Si", "Si", "Si", "Si", "C", "C", "C", "C", "Si", "Si", "Si", "Si", "C", "C", "C", "C", "Si", "Si", "Si", "Si", "C", "C", "C", "C", "Si", "Si", "Si", "Si", "C", "C", "C", "C", "Si", "Si", "Si", "Si", "C", "C", "C", "C", "Si", "Si", "Si", "Si", "C", "C", "C", "C", "Si", "Si", "Si", "Si", "C", "C", "C", "C", "Si", "Si", "Si", "Si", "Ni", "Ni", "Ni", "Ni", "Ga", "Ga", "Zr", "Zr", "Ni", "Ni", "Ni", "Ni", "Ga", "Ga", "Zr", "Zr", "Ni", "Ni", "Ni", "Ni", "Ga", "Ga", "Zr", "Zr"], "cartesian_positions_angstrom": [[6.145, 4.627, -14.859], [3.059, 1.541, -14.857], [3.102, 4.645, -14.853], [0.031, 1.559, -14.853], [4.618, 3.077, -13.411], [1.539, 6.156, -13.4], [1.545, 3.087, -13.359], [4.624, 6.166, -13.359], [6.157, 1.546, -12.066], [3.086, 4.62, -12.066], [3.082, 1.542, -12.066], [6.154, 4.616, -12.066], [1.54, 4.63, -10.377], [1.539, 1.537, -10.376], [4.618, 1.552, -10.375], [4.618, 4.615, -10.374], [1.538, 3.084, -9.265], [4.617, 0.005, -9.264], [1.539, 0.005, -9.248], [4.617, 3.084, -9.247], [6.156, 0.005, -8.174], [3.077, 3.083, -8.174], [0.001, 3.083, -8.174], [3.079, 0.005, -8.174], [3.077, 4.622, -7.082], [6.156, 4.622, -7.082], [6.156, 1.543, -7.081], [3.077, 1.544, -7.081], [4.617, 4.619, -5.992], [1.538, 1.541, -5.991], [1.538, 4.62, -5.992], [4.617, 1.542, -5.991], [1.539, 0.001, -4.899], [1.539, 3.08, -4.899], [4.618, 0.001, -4.9], [4.617, 3.08, -4.899], [3.079, 3.079, -3.81], [3.079, 0.0, -3.81], [6.157, 3.079, -3.81], [6.157, 0.0, -3.81], [3.079, 4.618, -2.721], [3.079, 1.539, -2.721], [6.157, 4.618, -2.721], [6.157, 1.539, -2.721], [4.618, 1.539, -1.633], [4.618, 4.618, -1.633], [1.539, 1.539, -1.633], [1.539, 4.618, -1.633], [4.618, 3.079, -0.544], [4.618, 0.0, -0.544], [1.539, 3.079, -0.544], [1.539, 0.0, -0.544], [0.0, 0.0, 0.544], [0.0, 3.079, 0.544], [3.079, 0.0, 0.544], [3.079, 3.079, 0.544], [0.0, 1.539, 1.633], [0.0, 4.618, 1.633], [3.079, 1.539, 1.633], [3.079, 4.618, 1.633], [1.539, 4.618, 2.721], [1.539, 1.539, 2.721], [4.618, 4.618, 2.721], [4.618, 1.539, 2.721], [1.539, 0.0, 3.81], [1.539, 3.079, 3.81], [4.618, 0.0, 3.81], [4.618, 3.079, 3.81], [3.079, 3.076, 4.901], [3.078, -0.002, 4.902], [6.157, 3.076, 4.902], [6.158, -0.003, 4.902], [6.157, 1.537, 5.992], [3.079, 4.614, 5.992], [3.079, 1.538, 5.992], [6.157, 4.614, 5.992], [1.54, 1.536, 7.083], [4.618, 4.613, 7.084], [1.54, 4.61, 7.082], [4.619, 1.534, 7.083], [1.54, -0.006, 8.152], [4.618, 3.073, 8.159], [4.618, -0.005, 8.172], [1.539, 3.073, 8.176], [3.07, -0.004, 9.279], [0.009, -0.004, 9.277], [6.15, 3.074, 9.289], [3.086, 3.074, 9.287], [0.015, 4.629, 10.971], [3.073, 1.521, 10.972], [3.076, 4.625, 10.972], [0.017, 1.516, 10.972], [4.621, 0.001, 12.261], [1.542, 3.079, 12.261], [4.626, 3.07, 12.284], [1.548, 6.148, 12.336], [3.116, 4.593, 13.754], [6.16, 1.547, 13.758], [6.117, 4.622, 13.761], [3.073, 1.576, 13.761], [4.616, 3.087, 15.255], [1.536, 0.011, 15.259], [4.606, 0.017, 15.253], [1.53, 3.099, 15.251], [6.151, 4.636, 16.728], [3.07, 1.558, 16.727], [6.146, 1.561, 16.732], [3.065, 4.639, 16.738], [1.529, 3.087, 18.206], [4.608, 0.009, 18.207], [1.529, 0.02, 18.212], [4.609, 3.097, 18.211]]}, "structure_relaxed_in_r2scan": {"lattice_angstrom": [[6.157, 0.0, 0.0], [0.0, 6.157, 0.0], [3.067, -0.008, 34.599]], "species": ["Ni", "Ni", "Ni", "Ni", "Zr", "Zr", "Ga", "Ga", "Ni", "Ni", "Ni", "Ni", "Si", "Si", "Si", "Si", "C", "C", "C", "C", "Si", "Si", "Si", "Si", "C", "C", "C", "C", "Si", "Si", "Si", "Si", "C", "C", "C", "C", "Si", "Si", "Si", "Si", "C", "C", "C", "C", "Si", "Si", "Si", "Si", "C", "C", "C", "C", "Si", "Si", "Si", "Si", "C", "C", "C", "C", "Si", "Si", "Si", "Si", "C", "C", "C", "C", "Si", "Si", "Si", "Si", "C", "C", "C", "C", "Si", "Si", "Si", "Si", "C", "C", "C", "C", "Si", "Si", "Si", "Si", "Ni", "Ni", "Ni", "Ni", "Ga", "Ga", "Zr", "Zr", "Ni", "Ni", "Ni", "Ni", "Ga", "Ga", "Zr", "Zr", "Ni", "Ni", "Ni", "Ni", "Ga", "Ga", "Zr", "Zr"], "cartesian_positions_angstrom": [[6.139, 4.626, -14.808], [3.053, 1.544, -14.808], [3.102, 4.632, -14.807], [0.031, 1.55, -14.807], [4.618, 3.071, -13.404], [1.539, 6.149, -13.395], [1.542, 3.088, -13.324], [4.62, 6.167, -13.327], [6.161, 1.54, -12.059], [3.091, 4.619, -12.059], [3.076, 1.538, -12.059], [6.146, 4.616, -12.059], [1.54, 4.616, -10.374], [1.539, 1.545, -10.369], [4.618, 1.537, -10.371], [4.618, 4.624, -10.366], [1.54, 3.081, -9.273], [4.618, 0.002, -9.272], [1.54, 0.001, -9.271], [4.618, 3.08, -9.27], [6.159, 0.001, -8.182], [3.08, 3.08, -8.182], [-0.0, 3.08, -8.181], [3.078, 0.002, -8.181], [3.079, 4.619, -7.09], [6.158, 4.619, -7.09], [6.158, 1.54, -7.09], [3.078, 1.541, -7.09], [4.618, 4.619, -5.996], [1.539, 1.54, -5.995], [1.54, 4.619, -5.995], [4.618, 1.54, -5.996], [1.539, 0.0, -4.903], [1.54, 3.079, -4.904], [4.618, 0.001, -4.904], [4.618, 3.079, -4.904], [3.079, 3.079, -3.81], [3.079, 0.0, -3.81], [6.157, 3.079, -3.81], [6.157, 0.0, -3.81], [3.079, 4.618, -2.721], [3.079, 1.539, -2.721], [6.157, 4.618, -2.721], [6.157, 1.539, -2.721], [4.618, 1.539, -1.633], [4.618, 4.618, -1.633], [1.539, 1.539, -1.633], [1.539, 4.618, -1.633], [4.618, 3.079, -0.544], [4.618, 0.0, -0.544], [1.539, 3.079, -0.544], [1.539, 0.0, -0.544], [0.0, 0.0, 0.544], [0.0, 3.079, 0.544], [3.079, 0.0, 0.544], [3.079, 3.079, 0.544], [0.0, 1.539, 1.633], [0.0, 4.618, 1.633], [3.079, 1.539, 1.633], [3.079, 4.618, 1.633], [1.539, 4.618, 2.721], [1.539, 1.539, 2.721], [4.618, 4.618, 2.721], [4.618, 1.539, 2.721], [1.539, 0.0, 3.81], [1.539, 3.079, 3.81], [4.618, 0.0, 3.81], [4.618, 3.079, 3.81], [3.079, 3.078, 4.902], [3.078, -0.0, 4.903], [6.157, 3.078, 4.902], [6.157, -0.001, 4.903], [6.157, 1.54, 5.996], [3.078, 4.616, 5.996], [3.078, 1.54, 5.996], [6.157, 4.616, 5.996], [1.539, 1.539, 7.088], [4.617, 4.614, 7.088], [1.539, 4.615, 7.088], [4.617, 1.54, 7.087], [1.539, -0.002, 8.172], [4.618, 3.077, 8.178], [4.617, -0.001, 8.174], [1.538, 3.077, 8.183], [3.081, -0.002, 9.27], [-0.004, -0.002, 9.267], [6.16, 3.076, 9.285], [3.074, 3.076, 9.281], [-0.001, 4.638, 10.963], [3.079, 1.522, 10.963], [3.086, 4.629, 10.963], [0.006, 1.513, 10.963], [4.616, 0.004, 12.238], [1.538, 3.083, 12.216], [4.626, 3.072, 12.284], [1.547, 6.15, 12.319], [3.109, 4.602, 13.707], [6.168, 1.546, 13.71], [6.124, 4.627, 13.71], [3.065, 1.571, 13.71], [4.614, 3.089, 15.247], [1.535, 0.011, 15.251], [4.608, 0.02, 15.245], [1.531, 3.1, 15.238], [6.15, 4.636, 16.744], [3.062, 1.561, 16.744], [6.157, 1.561, 16.746], [3.069, 4.637, 16.75], [1.53, 3.086, 18.249], [4.609, 0.008, 18.249], [1.531, 0.018, 18.258], [4.611, 3.095, 18.253]]}}], "notes_on_the_results": {"notes": ["the search could add or remove atoms at the chemical potentials given, as if from a reservoir, and the interface energy includes what that gained; had the two crystals been their only source, with pure elements left over, the same cells would give 2.00 J/m², or less if those elements reacted in turn"]}, "run_times": ["structure search with the learned potential PET-MAD (112 atoms): 535 s on 16 vCPUs (AMD EPYC).", "r²SCAN relaxation in our DFT code (112 atoms): 60 s on 16 vCPUs (AMD EPYC).", "r²SCAN single point in our DFT code (112 atoms): 193 s on 16 vCPUs (AMD EPYC)."]}